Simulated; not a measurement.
{"material": "amorphous SiO₂/largely crystalline HfO₂ with an oxide layer of 75% C and 25% La", "family": "dipole layers between amorphous silica and largely crystalline hafnia", "design": {"dopant": "La", "codopant": "C", "share": 75}, "added_cations_1e14_per_cm2": {"C": 5.44, "La": 1.81}, "method": "Learned potentials made this structure. NEP89 quenched the two films, and PET-MAD relaxed them, and then, with every mass set to 25 u, melted the middle of the stack at 5000 K, held it at 3200 K for 4.5 ps, cooled it to 1400 K in 9 ps and then to 100 K, and relaxed it. r²SCAN at 500 eV (PAW, Γ point, dipole correction) then relaxed it for up to 12 steps, towards 0.12 eV/Å. Atoms tagged 0 stayed where the potentials put them, and those tagged 2 moved as one body. The undoped stacks' and crystalline oxides' values were calculated beforehand in the DFT code, with the same PAW files. A threshold shift is the vacuum step of a blank, which is the same stack with a layer of HfO₂, less this stack's. In trials with C alone, no chain of bonds joined the silica to the hafnia in 12 of 16 cells. The shift of such a cell is that of two separate faces with the oxide between them, and not of a bonded gate stack. About half of the carbon was free CO₂.", "check_against_measurements": "This method missed its check: for six elements, differences between mean shifts were 0.32 V off, where 0.25 was allowed and predicting no change gives 0.44. That supports a large change's direction, and not its size. The other quantities are unchecked.", "limits": "There is no silicon channel, gate metal or fixed charge, and the layer was put at the interface by hand. The potentials have no explicit long-range electrostatics. PET-MAD's energies favour large dipoles more than r²SCAN's do, so it probably exaggerates differences between layers. The slab's free faces can set its gap. The melt's height is fixed by an assumed volume for each oxide, which the added thickness mostly repeats.", "note": "This is one small glass. Its step scatters from glass to glass by 0.6 to 1.2 V, depending on the layer, so only the mean of many is a prediction. A state's shares are as the DFT code divides it among the atoms, and another division would give other shares.", "zero_of_the_shifts": "The blank only adds HfO₂ to HfO₂, which should shift nothing, yet its vacuum step lies 0.26 ± 0.05 V from that of the stack with no layer, for an unknown cause. So the zero of these shifts is unsure by about that much, and those from the blank were mostly more negative than the measured ones.", "r2SCAN": {"vacuum_step_hafnia_less_silica_eV": -0.804, "slab_gap_eV": 4.072, "highest_filled_state_shares": {"Si": 0.0, "O": 0.93, "Hf": 0.06, "C": 0.0, "La": 0.01}, "lowest_empty_state_shares": {"Si": 0.31, "O": 0.63, "Hf": 0.01, "C": 0.04, "La": 0.01}, "threshold_shift_V": -1.501, "largest_force_left_eV_per_angstrom": 0.16, "dopants": {"C": {"effective_coordination_number": 2.43, "oxygen_bond_angstrom": 1.219, "share_of_its_oxygens_on_Si": 0.2, "share_of_its_oxygens_on_Hf": 0.27}, "La": {"effective_coordination_number": 5.76, "oxygen_bond_angstrom": 2.399, "share_of_its_oxygens_on_Si": 0.0, "share_of_its_oxygens_on_Hf": 0.83}}, "Si_O_Si_bridges": 43, "oxygens_on_one_Si": 9, "O_O_bonds": 0}, "structure_from_the_learned_potentials": {"cell_angstrom": [10.5, 10.5, 30.0], "elements": "Si O Si Si Si O O Si O O Si O O O O O Si O Si O O O O Si O Si Si O O O O Si O O O Si Si Si O O O Si Si Si Si O Si O O O O O O Si O O Si O O O O O O O O O Si O O Si O O Hf Hf O O O O Hf O Hf O O O O O O O Hf O O O O Hf Hf O O O Hf Hf O O Hf Hf O O O Hf O O O O O O O Hf Hf O Hf O O O O O O O O Hf O Hf O Hf Hf O O Hf O Hf O Hf O Hf Hf O C O O O O O O C C O La O O O C O O O O C C La O", "tags": "00010100000110000111010101100011010000111011011010101100001101001110101121222121112211121121222212212221221122112221221111221112121121122122111111111111111111111111111", "positions_angstrom": [[4.517, 4.554, 6.189], [3.075, 4.313, 6.882], [4.161, 9.939, 6.206], [6.884, 10.465, 12.516], [8.043, 7.101, 6.272], [4.096, 0.806, 10.281], [4.951, 3.144, 5.532], [3.866, 0.668, 8.687], [1.1, 3.578, 8.549], [8.564, 9.489, 8.638], [5.426, 1.963, 6.549], [7.765, 1.336, 12.864], [9.463, 3.317, 12.956], [9.339, 2.092, 8.277], [1.422, 2.11, 6.442], [8.844, 5.83, 5.675], [1.598, 0.598, 7.022], [5.24, 0.21, 12.422], [3.726, 0.661, 11.861], [10.435, 0.73, 12.903], [9.036, 8.365, 6.334], [1.492, 7.068, 7.812], [6.899, 2.22, 7.115], [10.494, 7.272, 11.495], [2.257, 0.732, 8.501], [2.04, 6.784, 9.187], [8.874, 9.363, 10.233], [7.51, 6.721, 7.769], [4.508, 1.939, 7.903], [8.569, 0.456, 6.38], [0.389, 8.524, 12.49], [2.328, 3.014, 13.601], [5.689, 4.797, 7.296], [10.278, 10.167, 10.588], [2.621, 10.382, 5.987], [6.006, 6.187, 8.068], [9.541, 4.578, 6.391], [8.461, 1.982, 6.896], [2.299, 10.264, 11.904], [3.515, 6.116, 9.466], [3.254, 1.944, 12.762], [9.264, 9.726, 7.17], [4.208, 4.225, 15.746], [0.659, 10.084, 11.979], [1.624, 3.633, 6.996], [1.319, 2.46, 14.759], [9.248, 1.764, 13.403], [5.227, 0.574, 5.734], [4.676, 5.757, 15.823], [0.638, 4.596, 6.131], [1.455, 3.822, 12.456], [5.017, 7.252, 7.347], [9.315, 1.798, 15.039], [0.19, 2.205, 15.95], [9.304, 4.631, 8.024], [4.519, 5.859, 5.198], [5.155, 7.275, 5.721], [0.322, 10.137, 7.215], [9.222, 7.798, 10.629], [7.279, 6.761, 17.059], [6.736, 7.377, 5.337], [3.531, 3.779, 17.122], [4.384, 8.617, 5.3], [4.37, 9.854, 7.846], [1.328, 6.996, 10.587], [9.979, 3.701, 10.5], [10.436, 4.181, 11.992], [8.979, 3.137, 5.874], [8.748, 9.648, 16.864], [10.008, 3.449, 8.909], [3.357, 3.987, 14.385], [10.17, 5.803, 12.136], [3.669, 2.833, 23.282], [9.038, 6.451, 20.582], [8.912, 1.422, 22.797], [3.671, 1.461, 24.756], [1.922, 3.951, 22.98], [3.77, 0.224, 20.484], [0.17, 2.836, 23.277], [7.157, 2.692, 21.139], [5.324, 1.321, 20.741], [5.286, 7.799, 19.043], [5.418, 1.422, 22.796], [3.667, 6.72, 24.727], [3.446, 8.374, 16.545], [9.197, 7.543, 18.941], [3.586, 0.013, 15.671], [1.924, 9.207, 22.968], [5.358, 6.559, 20.587], [5.47, 5.229, 18.743], [7.17, 4.281, 24.8], [3.467, 5.396, 20.302], [3.666, 4.278, 24.802], [0.173, 8.091, 23.248], [5.418, 5.429, 24.366], [8.918, 3.948, 22.985], [7.171, 9.58, 13.853], [3.676, 9.517, 24.786], [8.922, 0.166, 24.374], [0.083, 9.922, 18.023], [5.418, 3.949, 22.99], [0.172, 4.281, 24.795], [7.172, 8.087, 23.252], [3.818, 3.827, 19.106], [0.169, 6.721, 24.72], [5.415, 6.676, 22.774], [3.724, 2.74, 21.126], [5.424, 6.99, 17.213], [5.427, 9.205, 22.971], [1.922, 6.68, 22.77], [1.362, 0.122, 19.314], [8.905, 4.967, 18.899], [7.167, 1.463, 24.757], [0.174, 9.518, 24.786], [0.172, 1.462, 24.747], [8.706, 1.265, 20.697], [3.674, 8.088, 23.25], [7.167, 6.721, 24.729], [7.132, 3.893, 19.33], [3.659, 7.733, 21.213], [0.688, 8.081, 17.085], [8.766, 2.516, 19.148], [8.914, 6.677, 22.771], [7.176, 9.518, 24.791], [7.139, 5.333, 20.715], [4.36, 7.94, 13.786], [9.299, 10.308, 19.502], [1.921, 5.429, 24.359], [5.992, 9.018, 16.665], [7.167, 2.834, 23.283], [10.463, 3.449, 16.992], [7.248, 10.153, 15.76], [8.919, 5.428, 24.361], [0.166, 7.707, 21.198], [7.209, 7.784, 21.064], [5.425, 0.166, 24.375], [1.926, 1.424, 22.795], [0.028, 3.594, 19.185], [8.922, 9.206, 22.969], [1.925, 0.167, 24.372], [0.11, 2.336, 21.001], [2.11, 1.352, 20.601], [1.932, 6.721, 20.713], [0.396, 5.226, 20.403], [1.324, 7.269, 17.902], [6.684, 1.515, 16.355], [4.394, 7.636, 10.887], [5.444, 2.593, 19.135], [7.592, 9.856, 11.151], [1.263, 6.026, 17.703], [2.408, 6.7, 13.629], [4.535, 6.756, 10.094], [3.555, 9.452, 16.114], [5.527, 3.171, 15.494], [7.366, 8.996, 18.982], [6.958, 6.35, 12.656], [0.533, 0.866, 16.775], [1.917, 7.796, 18.901], [7.682, 6.165, 13.528], [5.713, 6.262, 9.693], [7.05, 3.591, 17.081], [1.966, 2.91, 19.207], [8.42, 5.971, 14.41], [3.392, 7.308, 13.696], [6.444, 2.779, 16.351], [9.351, 6.141, 16.952], [6.948, 0.189, 20.527]]}, "structure_after_r2SCAN": {"cell_angstrom": [10.5, 10.5, 30.0], "elements": "Si O Si Si Si O O Si O O Si O O O O O Si O Si O O O O Si O Si Si O O O O Si O O O Si Si Si O O O Si Si Si Si O Si O O O O O O Si O O Si O O O O O O O O O Si O O Si O O Hf Hf O O O O Hf O Hf O O O O O O O Hf O O O O Hf Hf O O O Hf Hf O O Hf Hf O O O Hf O O O O O O O Hf Hf O Hf O O O O O O O O Hf O Hf O Hf Hf O O Hf O Hf O Hf O Hf Hf O C O O O O O O C C O La O O O C O O O O C C La O", "tags": "00010100000110000111010101100011010000111011011010101100001101001110101121222121112211121121222212212221221122112221221111221112121121122122111111111111111111111111111", "positions_angstrom": [[4.517, 4.554, 6.189], [3.075, 4.313, 6.882], [4.161, 9.939, 6.206], [6.883, 10.185, 12.393], [8.043, 7.101, 6.272], [4.136, 0.716, 10.256], [4.951, 3.144, 5.532], [3.866, 0.668, 8.687], [1.1, 3.578, 8.549], [8.564, 9.489, 8.638], [5.426, 1.963, 6.549], [7.745, 1.055, 12.788], [9.418, 3.04, 12.916], [9.339, 2.092, 8.277], [1.422, 2.11, 6.442], [8.844, 5.83, 5.675], [1.598, 0.598, 7.022], [5.246, -0.072, 12.335], [3.747, 0.407, 11.799], [10.445, 0.477, 12.731], [9.036, 8.365, 6.334], [1.574, 7.216, 7.794], [6.899, 2.22, 7.115], [10.432, 7.01, 11.466], [2.257, 0.732, 8.501], [2.009, 6.689, 9.14], [8.896, 9.155, 10.182], [7.51, 6.721, 7.769], [4.508, 1.939, 7.903], [8.569, 0.456, 6.38], [0.423, 8.263, 12.407], [2.283, 2.722, 13.458], [5.689, 4.797, 7.296], [10.35, 9.87, 10.48], [2.621, 10.382, 5.987], [6.006, 6.187, 8.068], [9.541, 4.578, 6.391], [8.461, 1.982, 6.896], [2.339, 9.984, 11.792], [3.492, 6.018, 9.404], [3.247, 1.675, 12.662], [9.264, 9.726, 7.17], [4.214, 4.012, 15.413], [0.705, 9.811, 11.877], [1.624, 3.633, 6.996], [1.33, 2.061, 14.587], [9.247, 1.459, 13.289], [5.227, 0.574, 5.734], [4.685, 5.543, 15.438], [0.638, 4.596, 6.131], [1.381, 3.53, 12.34], [5.017, 7.252, 7.347], [9.328, 1.351, 14.907], [0.241, 1.709, 15.791], [9.304, 4.631, 8.024], [4.519, 5.859, 5.198], [5.155, 7.275, 5.721], [0.322, 10.137, 7.215], [9.173, 7.576, 10.591], [7.283, 6.526, 16.716], [6.736, 7.377, 5.337], [3.544, 3.531, 16.764], [4.384, 8.617, 5.3], [4.37, 9.854, 7.846], [1.176, 6.605, 10.483], [9.891, 3.632, 10.484], [10.368, 3.976, 11.997], [8.979, 3.137, 5.874], [8.77, 9.349, 16.564], [10.008, 3.449, 8.909], [3.277, 3.788, 14.122], [10.11, 5.593, 12.226], [3.664, 2.523, 22.843], [9.056, 6.187, 20.133], [8.908, 1.112, 22.358], [3.666, 1.151, 24.318], [1.917, 3.641, 22.541], [3.8, -0.038, 19.988], [0.166, 2.526, 22.839], [7.147, 2.41, 20.716], [5.338, 1.056, 20.3], [5.253, 7.528, 18.643], [5.413, 1.112, 22.357], [3.662, 6.411, 24.289], [3.419, 8.213, 16.308], [9.299, 7.308, 18.483], [3.629, -0.079, 15.62], [1.92, 8.898, 22.529], [5.343, 6.263, 20.156], [5.455, 4.956, 18.363], [7.165, 3.971, 24.362], [3.418, 5.135, 19.856], [3.661, 3.969, 24.364], [0.168, 7.781, 22.81], [5.413, 5.119, 23.927], [8.913, 3.638, 22.547], [7.228, 9.21, 13.63], [3.671, 9.207, 24.348], [8.918, -0.144, 23.935], [0.108, 9.326, 17.815], [5.413, 3.639, 22.552], [0.167, 3.971, 24.356], [7.168, 7.778, 22.814], [3.806, 3.528, 18.737], [0.164, 6.411, 24.281], [5.41, 6.366, 22.335], [3.739, 2.463, 20.7], [5.429, 6.794, 16.815], [5.422, 8.896, 22.532], [1.917, 6.371, 22.331], [1.307, -0.341, 19.114], [8.924, 4.7, 18.482], [7.162, 1.153, 24.319], [0.169, 9.208, 24.348], [0.167, 1.152, 24.309], [8.709, 0.975, 20.273], [3.669, 7.778, 22.811], [7.162, 6.411, 24.29], [7.137, 3.613, 18.927], [3.64, 7.459, 20.76], [0.591, 7.549, 16.44], [8.762, 2.243, 18.748], [8.909, 6.367, 22.332], [7.172, 9.208, 24.353], [7.156, 5.056, 20.288], [4.335, 7.907, 13.648], [9.29, 9.984, 19.147], [1.916, 5.119, 23.92], [6.013, 8.821, 16.341], [7.162, 2.525, 22.844], [10.491, 3.021, 16.719], [7.324, 9.938, 15.481], [8.914, 5.119, 23.922], [0.158, 7.454, 20.757], [7.223, 7.486, 20.618], [5.42, -0.143, 23.936], [1.921, 1.114, 22.356], [0.05, 3.298, 18.83], [8.917, 8.896, 22.53], [1.92, -0.143, 23.934], [0.106, 2.053, 20.587], [2.113, 1.012, 20.19], [1.915, 6.484, 20.266], [0.402, 4.969, 20.002], [1.206, 6.848, 17.347], [6.648, 1.304, 15.967], [4.289, 7.594, 10.804], [5.461, 2.325, 18.694], [7.592, 9.662, 11.018], [1.249, 5.595, 17.291], [2.621, 6.425, 13.146], [4.474, 6.693, 10.038], [3.56, 9.328, 15.974], [5.539, 2.99, 15.099], [7.356, 8.715, 18.6], [6.096, 5.215, 12.554], [0.604, 0.357, 16.57], [1.65, 7.533, 18.356], [6.927, 5.229, 13.356], [5.682, 6.236, 9.68], [7.095, 3.379, 16.66], [1.97, 2.552, 18.795], [7.785, 5.239, 14.146], [3.484, 7.157, 13.392], [6.454, 2.567, 15.953], [9.277, 5.717, 16.468], [6.947, -0.078, 20.094]]}, "run_times": ["melt and quench of 2 cells with the learned potential PET-MAD, 64 runs (167 atoms): 2,798 to 6,594 s each on 4 vCPUs (AMD EPYC, Intel Xeon).", "r²SCAN relaxation, 121 runs (167 atoms): 194 to 1,022 s each on 16 vCPUs (AMD EPYC, Intel Xeon).", "HSE06 single point, 4 runs (167 atoms): 457 to 934 s each on 16 vCPUs (AMD EPYC, Intel Xeon)."]}